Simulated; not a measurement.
{"series": "A molecule breaks one of a surface atom's bonds (the etchant: HF; the proton's relay: H₂O; the surface: Si(100)-(2×1), with one H on each dimer atom; the site: 1; the bond: to *SiH (a dimer bond); the atom's bonds to the solid: 3)", "what_changes": "the atom's end groups", "about": "These values are gathered from the members' own records, and the series may have further members that aren't given here. A pair of members is compared in the methods that have both. The methods disagree on it if two put it in opposite orders, each by more than any stated margin, and it's otherwise too close to tell if one is within that margin. Signs are counted likewise. A percentage is null where the mean size is within the margin. Agreement between methods doesn't show that they're right.", "quantities": [{"quantity": "the barrier from the lowest earlier minimum on the surface to the saddle, in eV", "methods_and_checks": ["Plane-wave PAW DFT on slabs in the DFT code, with no zero-point terms. A learned potential proposed the structures, r²SCAN+rVV10 converged them, and any other method is a single point on those. Where 17 saddles from the same search were set against experiments, mostly for small molecules on silicon and metals, r²SCAN+rVV10's energy from the gas was off by 0.38 eV on average (70% of their mean size), and too low in 16. Against seven measured activation energies of eliminations from silanes, halodisilanes and germanes in the gas, r²SCAN+rVV10 with zero-point terms was off by 0.18 eV on average (8%), and missed our mark on the changes between like reactions (0.28 eV off, or about 100% of their mean size). On those molecules ωB97M-V (7%) and CCSD(T) (5%) met our marks. The highest step of one atom's removal didn't predict the measured activation energies of eight whole etches of Si and SiO₂, and missed our mark. Three of those, all by halogens or their atoms, had a stage for which no path to a stable product was found, and the other five were off by 0.8 eV on average (about 80%). RPBE has no dispersion term, so can put a state that dispersion binds, as it does a large adsorbed molecule, far too high. The methods' agreement is therefore also counted without it. A value “on a cluster” is a hybrid's on the slab, corrected to the named method on a cluster that is cut from it, and so isn't independent of that hybrid's."], "members": [{"member": "F", "note": "Its own record lists a doubt.", "r²SCAN+rVV10": 1.09, "CCSD(T) on a cluster": 1.34, "HSE06-D3(BJ)": 1.16, "rev-vdW-DF2": 1.12, "RPBE": 1.42, "ωB97M-V": 1.21}, {"member": "H", "note": "Its own record lists a doubt.", "r²SCAN+rVV10": 1.26, "CCSD(T) on a cluster": 1.5, "HSE06-D3(BJ)": 1.27, "rev-vdW-DF2": 1.22, "RPBE": 1.56, "ωB97M-V": 1.36}], "agreement": {"margin": 0.03, "all methods but CCSD(T) on a cluster and RPBE": {"on_each_member's_sign": {"agree": 2, "disagree": 0}, "on_each_pair's_order": {"agree": 1, "disagree": 0}}, "all methods": {"on_each_member's_sign": {"agree": 2, "disagree": 0}, "on_each_pair's_order": {"agree": 1, "disagree": 0}}, "HSE06-D3(BJ) against r²SCAN+rVV10": {"on_each_member's_sign": {"agree": 2, "disagree": 0}, "on_each_pair's_order": {"agree": 1, "disagree": 0}, "mean_difference": 0.04, "mean_absolute_difference_as_percent_of_the_mean_size": 3.4, "mean_absolute_difference_in_changes_between_members_as_percent_of_their_mean_size": 35.3}, "rev-vdW-DF2 against r²SCAN+rVV10": {"on_each_member's_sign": {"agree": 2, "disagree": 0}, "on_each_pair's_order": {"agree": 1, "disagree": 0}, "mean_difference": -0.005, "mean_absolute_difference_as_percent_of_the_mean_size": 3.0, "mean_absolute_difference_in_changes_between_members_as_percent_of_their_mean_size": 41.2}, "ωB97M-V against r²SCAN+rVV10": {"on_each_member's_sign": {"agree": 2, "disagree": 0}, "on_each_pair's_order": {"agree": 1, "disagree": 0}, "mean_difference": 0.11, "mean_absolute_difference_as_percent_of_the_mean_size": 9.4, "mean_absolute_difference_in_changes_between_members_as_percent_of_their_mean_size": 11.8}, "CCSD(T) on a cluster against r²SCAN+rVV10": {"on_each_member's_sign": {"agree": 2, "disagree": 0}, "on_each_pair's_order": {"agree": 1, "disagree": 0}, "mean_difference": 0.245, "mean_absolute_difference_as_percent_of_the_mean_size": 20.9, "mean_absolute_difference_in_changes_between_members_as_percent_of_their_mean_size": 5.9}, "RPBE against r²SCAN+rVV10": {"on_each_member's_sign": {"agree": 2, "disagree": 0}, "on_each_pair's_order": {"agree": 1, "disagree": 0}, "mean_difference": 0.315, "mean_absolute_difference_as_percent_of_the_mean_size": 26.8, "mean_absolute_difference_in_changes_between_members_as_percent_of_their_mean_size": 17.6}}}, {"quantity": "the largest rise on the whole way from the reactants to the products, any desorption included, in eV", "methods_and_checks": ["Plane-wave PAW DFT on slabs in the DFT code, with no zero-point terms. A learned potential proposed the structures, r²SCAN+rVV10 converged them, and any other method is a single point on those. Where 17 saddles from the same search were set against experiments, mostly for small molecules on silicon and metals, r²SCAN+rVV10's energy from the gas was off by 0.38 eV on average (70% of their mean size), and too low in 16. Against seven measured activation energies of eliminations from silanes, halodisilanes and germanes in the gas, r²SCAN+rVV10 with zero-point terms was off by 0.18 eV on average (8%), and missed our mark on the changes between like reactions (0.28 eV off, or about 100% of their mean size). On those molecules ωB97M-V (7%) and CCSD(T) (5%) met our marks. The highest step of one atom's removal didn't predict the measured activation energies of eight whole etches of Si and SiO₂, and missed our mark. Three of those, all by halogens or their atoms, had a stage for which no path to a stable product was found, and the other five were off by 0.8 eV on average (about 80%). RPBE has no dispersion term, so can put a state that dispersion binds, as it does a large adsorbed molecule, far too high. The methods' agreement is therefore also counted without it. A value “on a cluster” is a hybrid's on the slab, corrected to the named method on a cluster that is cut from it, and so isn't independent of that hybrid's."], "members": [{"member": "F", "note": "Its own record lists a doubt.", "r²SCAN+rVV10": 1.09, "CCSD(T) on a cluster": 1.34, "HSE06-D3(BJ)": 1.16, "rev-vdW-DF2": 1.12, "RPBE": 1.42, "ωB97M-V": 1.21}, {"member": "H", "note": "Its own record lists a doubt.", "r²SCAN+rVV10": 1.26, "CCSD(T) on a cluster": 1.5, "HSE06-D3(BJ)": 1.27, "rev-vdW-DF2": 1.22, "RPBE": 1.56, "ωB97M-V": 1.36}], "agreement": {"margin": 0.03, "all methods but CCSD(T) on a cluster and RPBE": {"on_each_member's_sign": {"agree": 2, "disagree": 0}, "on_each_pair's_order": {"agree": 1, "disagree": 0}}, "all methods": {"on_each_member's_sign": {"agree": 2, "disagree": 0}, "on_each_pair's_order": {"agree": 1, "disagree": 0}}, "HSE06-D3(BJ) against r²SCAN+rVV10": {"on_each_member's_sign": {"agree": 2, "disagree": 0}, "on_each_pair's_order": {"agree": 1, "disagree": 0}, "mean_difference": 0.04, "mean_absolute_difference_as_percent_of_the_mean_size": 3.4, "mean_absolute_difference_in_changes_between_members_as_percent_of_their_mean_size": 35.3}, "rev-vdW-DF2 against r²SCAN+rVV10": {"on_each_member's_sign": {"agree": 2, "disagree": 0}, "on_each_pair's_order": {"agree": 1, "disagree": 0}, "mean_difference": -0.005, "mean_absolute_difference_as_percent_of_the_mean_size": 3.0, "mean_absolute_difference_in_changes_between_members_as_percent_of_their_mean_size": 41.2}, "ωB97M-V against r²SCAN+rVV10": {"on_each_member's_sign": {"agree": 2, "disagree": 0}, "on_each_pair's_order": {"agree": 1, "disagree": 0}, "mean_difference": 0.11, "mean_absolute_difference_as_percent_of_the_mean_size": 9.4, "mean_absolute_difference_in_changes_between_members_as_percent_of_their_mean_size": 11.8}, "CCSD(T) on a cluster against r²SCAN+rVV10": {"on_each_member's_sign": {"agree": 2, "disagree": 0}, "on_each_pair's_order": {"agree": 1, "disagree": 0}, "mean_difference": 0.245, "mean_absolute_difference_as_percent_of_the_mean_size": 20.9, "mean_absolute_difference_in_changes_between_members_as_percent_of_their_mean_size": 5.9}, "RPBE against r²SCAN+rVV10": {"on_each_member's_sign": {"agree": 2, "disagree": 0}, "on_each_pair's_order": {"agree": 1, "disagree": 0}, "mean_difference": 0.315, "mean_absolute_difference_as_percent_of_the_mean_size": 26.8, "mean_absolute_difference_in_changes_between_members_as_percent_of_their_mean_size": 17.6}}}, {"quantity": "the saddle's energy from the gas, in eV", "methods_and_checks": ["Plane-wave PAW DFT on slabs in the DFT code, with no zero-point terms. A learned potential proposed the structures, r²SCAN+rVV10 converged them, and any other method is a single point on those. Where 17 saddles from the same search were set against experiments, mostly for small molecules on silicon and metals, r²SCAN+rVV10's energy from the gas was off by 0.38 eV on average (70% of their mean size), and too low in 16. Against seven measured activation energies of eliminations from silanes, halodisilanes and germanes in the gas, r²SCAN+rVV10 with zero-point terms was off by 0.18 eV on average (8%), and missed our mark on the changes between like reactions (0.28 eV off, or about 100% of their mean size). On those molecules ωB97M-V (7%) and CCSD(T) (5%) met our marks. The highest step of one atom's removal didn't predict the measured activation energies of eight whole etches of Si and SiO₂, and missed our mark. Three of those, all by halogens or their atoms, had a stage for which no path to a stable product was found, and the other five were off by 0.8 eV on average (about 80%). RPBE has no dispersion term, so can put a state that dispersion binds, as it does a large adsorbed molecule, far too high. The methods' agreement is therefore also counted without it. A value “on a cluster” is a hybrid's on the slab, corrected to the named method on a cluster that is cut from it, and so isn't independent of that hybrid's."], "members": [{"member": "F", "note": "Its own record lists a doubt.", "r²SCAN+rVV10": 0.17, "CCSD(T) on a cluster": 0.53, "HSE06-D3(BJ)": 0.34, "rev-vdW-DF2": 0.29, "RPBE": 1.14, "ωB97M-V": 0.35}, {"member": "H", "note": "Its own record lists a doubt.", "r²SCAN+rVV10": 0.54, "CCSD(T) on a cluster": 0.88, "HSE06-D3(BJ)": 0.64, "rev-vdW-DF2": 0.58, "RPBE": 1.35, "ωB97M-V": 0.7}], "agreement": {"margin": 0.03, "all methods but CCSD(T) on a cluster and RPBE": {"on_each_member's_sign": {"agree": 2, "disagree": 0}, "on_each_pair's_order": {"agree": 1, "disagree": 0}}, "all methods": {"on_each_member's_sign": {"agree": 2, "disagree": 0}, "on_each_pair's_order": {"agree": 1, "disagree": 0}}, "HSE06-D3(BJ) against r²SCAN+rVV10": {"on_each_member's_sign": {"agree": 2, "disagree": 0}, "on_each_pair's_order": {"agree": 1, "disagree": 0}, "mean_difference": 0.135, "mean_absolute_difference_as_percent_of_the_mean_size": 38.0, "mean_absolute_difference_in_changes_between_members_as_percent_of_their_mean_size": 18.9}, "rev-vdW-DF2 against r²SCAN+rVV10": {"on_each_member's_sign": {"agree": 2, "disagree": 0}, "on_each_pair's_order": {"agree": 1, "disagree": 0}, "mean_difference": 0.08, "mean_absolute_difference_as_percent_of_the_mean_size": 22.5, "mean_absolute_difference_in_changes_between_members_as_percent_of_their_mean_size": 21.6}, "ωB97M-V against r²SCAN+rVV10": {"on_each_member's_sign": {"agree": 2, "disagree": 0}, "on_each_pair's_order": {"agree": 1, "disagree": 0}, "mean_difference": 0.17, "mean_absolute_difference_as_percent_of_the_mean_size": 47.9, "mean_absolute_difference_in_changes_between_members_as_percent_of_their_mean_size": 5.4}, "CCSD(T) on a cluster against r²SCAN+rVV10": {"on_each_member's_sign": {"agree": 2, "disagree": 0}, "on_each_pair's_order": {"agree": 1, "disagree": 0}, "mean_difference": 0.35, "mean_absolute_difference_as_percent_of_the_mean_size": 98.6, "mean_absolute_difference_in_changes_between_members_as_percent_of_their_mean_size": 5.4}, "RPBE against r²SCAN+rVV10": {"on_each_member's_sign": {"agree": 2, "disagree": 0}, "on_each_pair's_order": {"agree": 1, "disagree": 0}, "mean_difference": 0.89, "mean_absolute_difference_as_percent_of_the_mean_size": 250.7, "mean_absolute_difference_in_changes_between_members_as_percent_of_their_mean_size": 43.2}}}, {"quantity": "the adsorption energy, in eV", "methods_and_checks": ["Plane-wave PAW DFT on slabs in the DFT code, with no zero-point terms. A learned potential proposed the structures, r²SCAN+rVV10 converged them, and any other method is a single point on those. Where 17 saddles from the same search were set against experiments, mostly for small molecules on silicon and metals, r²SCAN+rVV10's energy from the gas was off by 0.38 eV on average (70% of their mean size), and too low in 16. Against seven measured activation energies of eliminations from silanes, halodisilanes and germanes in the gas, r²SCAN+rVV10 with zero-point terms was off by 0.18 eV on average (8%), and missed our mark on the changes between like reactions (0.28 eV off, or about 100% of their mean size). On those molecules ωB97M-V (7%) and CCSD(T) (5%) met our marks. The highest step of one atom's removal didn't predict the measured activation energies of eight whole etches of Si and SiO₂, and missed our mark. Three of those, all by halogens or their atoms, had a stage for which no path to a stable product was found, and the other five were off by 0.8 eV on average (about 80%). RPBE has no dispersion term, so can put a state that dispersion binds, as it does a large adsorbed molecule, far too high. The methods' agreement is therefore also counted without it. A value “on a cluster” is a hybrid's on the slab, corrected to the named method on a cluster that is cut from it, and so isn't independent of that hybrid's."], "members": [{"member": "F", "note": "Its own record lists a doubt.", "r²SCAN+rVV10": -0.91, "CCSD(T) on a cluster": -0.81, "HSE06-D3(BJ)": -0.81, "rev-vdW-DF2": -0.83, "RPBE": -0.28, "ωB97M-V": -0.86}, {"member": "H", "note": "Its own record lists a doubt.", "r²SCAN+rVV10": -0.72, "HSE06-D3(BJ)": -0.63, "rev-vdW-DF2": -0.64, "RPBE": -0.2}]}, {"quantity": "the reaction energy, in eV", "methods_and_checks": ["Plane-wave PAW DFT on slabs in the DFT code, with no zero-point terms. A learned potential proposed the structures, r²SCAN+rVV10 converged them, and any other method is a single point on those. Where 17 saddles from the same search were set against experiments, mostly for small molecules on silicon and metals, r²SCAN+rVV10's energy from the gas was off by 0.38 eV on average (70% of their mean size), and too low in 16. Against seven measured activation energies of eliminations from silanes, halodisilanes and germanes in the gas, r²SCAN+rVV10 with zero-point terms was off by 0.18 eV on average (8%), and missed our mark on the changes between like reactions (0.28 eV off, or about 100% of their mean size). On those molecules ωB97M-V (7%) and CCSD(T) (5%) met our marks. The highest step of one atom's removal didn't predict the measured activation energies of eight whole etches of Si and SiO₂, and missed our mark. Three of those, all by halogens or their atoms, had a stage for which no path to a stable product was found, and the other five were off by 0.8 eV on average (about 80%). RPBE has no dispersion term, so can put a state that dispersion binds, as it does a large adsorbed molecule, far too high. The methods' agreement is therefore also counted without it. A value “on a cluster” is a hybrid's on the slab, corrected to the named method on a cluster that is cut from it, and so isn't independent of that hybrid's."], "members": [{"member": "F", "note": "Its own record lists a doubt.", "r²SCAN+rVV10": -1.59, "CCSD(T) on a cluster": -1.57, "HSE06-D3(BJ)": -1.38, "rev-vdW-DF2": -1.43, "RPBE": -0.97, "ωB97M-V": -1.64}, {"member": "H", "note": "Its own record lists a doubt.", "r²SCAN+rVV10": -1.25, "CCSD(T) on a cluster": -1.21, "HSE06-D3(BJ)": -1.08, "rev-vdW-DF2": -1.15, "RPBE": -0.75, "ωB97M-V": -1.29}], "agreement": {"margin": 0.03, "all methods but CCSD(T) on a cluster and RPBE": {"on_each_member's_sign": {"agree": 2, "disagree": 0}, "on_each_pair's_order": {"agree": 1, "disagree": 0}}, "all methods": {"on_each_member's_sign": {"agree": 2, "disagree": 0}, "on_each_pair's_order": {"agree": 1, "disagree": 0}}, "HSE06-D3(BJ) against r²SCAN+rVV10": {"on_each_member's_sign": {"agree": 2, "disagree": 0}, "on_each_pair's_order": {"agree": 1, "disagree": 0}, "mean_difference": 0.19, "mean_absolute_difference_as_percent_of_the_mean_size": 13.4, "mean_absolute_difference_in_changes_between_members_as_percent_of_their_mean_size": 11.8}, "rev-vdW-DF2 against r²SCAN+rVV10": {"on_each_member's_sign": {"agree": 2, "disagree": 0}, "on_each_pair's_order": {"agree": 1, "disagree": 0}, "mean_difference": 0.13, "mean_absolute_difference_as_percent_of_the_mean_size": 9.2, "mean_absolute_difference_in_changes_between_members_as_percent_of_their_mean_size": 17.6}, "ωB97M-V against r²SCAN+rVV10": {"on_each_member's_sign": {"agree": 2, "disagree": 0}, "on_each_pair's_order": {"agree": 1, "disagree": 0}, "mean_difference": -0.045, "mean_absolute_difference_as_percent_of_the_mean_size": 3.2, "mean_absolute_difference_in_changes_between_members_as_percent_of_their_mean_size": 2.9}, "CCSD(T) on a cluster against r²SCAN+rVV10": {"on_each_member's_sign": {"agree": 2, "disagree": 0}, "on_each_pair's_order": {"agree": 1, "disagree": 0}, "mean_difference": 0.03, "mean_absolute_difference_as_percent_of_the_mean_size": 2.1, "mean_absolute_difference_in_changes_between_members_as_percent_of_their_mean_size": 5.9}, "RPBE against r²SCAN+rVV10": {"on_each_member's_sign": {"agree": 2, "disagree": 0}, "on_each_pair's_order": {"agree": 1, "disagree": 0}, "mean_difference": 0.56, "mean_absolute_difference_as_percent_of_the_mean_size": 39.4, "mean_absolute_difference_in_changes_between_members_as_percent_of_their_mean_size": 35.3}}}]}